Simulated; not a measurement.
{"material": "amorphous Si₀.₅Ta₀.₅O₁.₉₃N₀.₂₁ on 4H-SiC", "family": "amorphous insulators on GaN and silicon carbide", "design": {"channel": "4H-SiC", "host": "Ta", "guest": "Si", "share": 0.5, "nitrogen": 0.1}, "what": "one cell of amorphous Si₀.₅Ta₀.₅O₁.₉₃N₀.₂₁", "formula": "Ta17N7O66Si17", "method": "Quenched from the melt with the learned potential PET-MAD, which also gave the vibrations, and relaxed with its cell in r²SCAN (our DFT code). The gap with vibrations is from one snapshot, so its difference from the gap at rest is noisy. A gap is at Γ. It passes over one filled level for every 20 anions, and up to as many empty ones that are spread over fewer than ten atoms. The optical permittivity is from r²SCAN in VASP.", "check_against_measurements": {"summary": "Barriers for holes were compared with 18 photoemission values from three groups, mostly of simple oxides on GaN. A change of insulator within one group's values was 0.63 eV off, against 1.03 eV for predicting no change, but among the metal oxides alone it was hardly better than predicting no change. Barriers for electrons failed the same check (1.6 eV off, no better than no change), and oxynitrides, the interface's own dipole and the other properties are unchecked.", "properties": {"barrier for holes": {"bar": "missed, with an error in a change of 0.63 eV, where 0.5 was allowed and predicting no change gives 1.03", "least_change_taken_as_resolved": "0.65 eV"}}, "failed": {"barrier for electrons": "an error in a change of 1.63 eV, against a bar of 0.50 and 1.60 for predicting no change"}}, "known_limit": "Against 12 measured cases on GaN and SiC, ten of this method's conduction edges were within about 0.8 eV, as often high as low. MgO's was about 3 eV too low, and that of an oxide of Al and Ti 1.5 eV too high. So a change in the barrier for electrons between insulators was no better than predicting none.", "caveats": ["By our own rule, a cell is partly crystallised if its cations' strongest Bragg peak is over half a perfect crystal's. Glassy ones have 0.15 to 0.4 of it, and some lie between.", "The hybrid's gaps of these glasses can miss those of real films by about 2 eV either way. Silica's is 9.9 eV against a measured 8.9 (Afanas'ev and Stesmans, 2000), and MgO's barriers on GaN are 2.3 eV for holes and 0.1 for electrons, against a measured 1.2 and 2.8 (Supardan and colleagues, 2019)."], "quench_ps": 13.8, "partly_crystallised": false, "density_g_cm3": 4.759, "optical_permittivity_zz": 3.034, "gap_ev": {"r2scan": 3.781, "hse06": 4.806, "dielectric_dependent_pbe0": 6.297, "dielectric_dependent_pbe0_with_vibrations": 6.119}, "cations": {"Si": {"anions_around": 4.0, "median_bond_angstrom": 1.621}, "Ta": {"anions_around": 5.118, "median_bond_angstrom": 1.941}}, "largest_force_left_ev_angstrom": 0.044, "structure_from_learned_potential": {"lattice_angstrom": [[11.804, 0.0, 0.0], [0.0, 11.804, 0.0], [0.0, 0.0, 11.804]], "sites_fractional": [["Si", 0.6626, 0.85, 0.2831], ["O", 0.6801, 0.1218, 0.9169], ["O", 0.7487, 0.1261, 0.1113], ["Si", 0.2435, 0.2846, 0.3688], ["O", 0.9675, 0.8793, 0.1626], ["O", 0.05, 0.1492, 1.0], ["O", 0.0435, 0.2845, 0.1858], ["O", 0.8618, 0.2562, 0.9565], ["O", 0.8436, 0.943, 0.9751], ["O", 0.4413, 0.1992, 0.8363], ["O", 0.7571, 0.8157, 0.3752], ["O", 0.6001, 0.5029, 0.9223], ["O", 0.9033, 0.8211, 0.5514], ["O", 0.4812, 0.1076, 0.0252], ["Ta", 0.1486, 0.1657, 0.1303], ["Si", 0.3918, 0.7497, 0.5038], ["O", 0.5638, 0.3046, 0.5067], ["O", 0.0761, 0.4042, 0.6777], ["Si", 0.8704, 0.3435, 0.4901], ["Ta", 0.6382, 0.767, 0.8682], ["O", 0.5871, 0.7364, 0.2768], ["Si", 0.7419, 0.2121, 0.0026], ["Ta", 0.551, 0.583, 0.2549], ["O", 0.6276, 0.5025, 0.5977], ["O", 0.3756, 0.0157, 0.3064], ["O", 0.0585, 0.3503, 0.8969], ["O", 0.0627, 0.5396, 0.045], ["Ta", 0.9298, 0.5273, 0.1171], ["N", 0.3137, 0.5791, 0.9528], ["O", 0.2279, 0.784, 0.8701], ["O", 0.664, 0.3186, 0.0315], ["N", 0.5927, 0.9178, 0.9341], ["Si", 0.9103, 0.1591, 0.669], ["Si", 0.017, 0.3472, 0.3038], ["O", 0.5901, 0.959, 0.3236], ["Ta", 0.1553, 0.068, 0.5486], ["O", 0.7665, 0.7332, 0.9523], ["N", 0.135, 0.3809, 0.3881], ["O", 0.4498, 0.8667, 0.4648], ["Ta", 0.1087, 0.4741, 0.5343], ["Si", 0.8216, 0.8951, 0.4661], ["O", 0.3869, 0.2943, 0.6489], ["Si", 0.9887, 0.2324, 0.9106], ["Ta", 0.7068, 0.9883, 0.0325], ["Ta", 0.0577, 0.7902, 0.5239], ["Ta", 0.4059, 0.2421, 0.9848], ["O", 0.5871, 0.675, 0.7413], ["Si", 0.7139, 0.9779, 0.6804], ["N", 0.248, 0.1808, 0.4741], ["O", 0.7522, 0.3922, 0.4459], ["Ta", 0.4211, 0.2324, 0.508], ["Ta", 0.2588, 0.8661, 0.7396], ["Si", 0.3046, 0.9548, 0.2065], ["O", 0.438, 0.5085, 0.7132], ["Ta", 0.302, 0.7209, 0.2269], ["O", 0.0817, 0.0677, 0.2464], ["O", 0.594, 0.0384, 0.7173], ["O", 0.2028, 0.8744, 0.2583], ["O", 0.318, 0.7059, 0.3935], ["O", 0.8542, 0.2662, 0.603], ["O", 0.0079, 0.1155, 0.5817], ["O", 0.4811, 0.0849, 0.483], ["O", 0.3845, 0.845, 0.1678], ["O", 0.1124, 0.5599, 0.8317], ["N", 0.6294, 0.5222, 0.1385], ["O", 0.3277, 0.7819, 0.6235], ["O", 0.4421, 0.3887, 0.0295], ["O", 0.7126, 0.8841, 0.1593], ["O", 0.9494, 0.4532, 0.5112], ["Ta", 0.0371, 0.9232, 0.3007], ["O", 0.2545, 0.2337, 0.0154], ["O", 0.5648, 0.4908, 0.3841], ["O", 0.2563, 0.0369, 0.1128], ["O", 0.725, 0.9543, 0.5437], ["O", 0.7174, 0.8617, 0.7516], ["O", 0.9305, 0.2763, 0.3854], ["O", 0.8806, 0.6718, 0.1443], ["O", 0.2601, 0.3939, 0.7976], ["O", 0.105, 0.6323, 0.5339], ["O", 0.8175, 0.0656, 0.7021], ["O", 0.4809, 0.6546, 0.5429], ["O", 0.0199, 0.7543, 0.9594], ["O", 0.0322, 0.7685, 0.3643], ["O", 0.2655, 0.4646, 0.5812], ["O", 0.1149, 0.8269, 0.6752], ["Si", 0.6796, 0.4552, 0.0215], ["Ta", 0.5098, 0.0452, 0.8562], ["O", 0.1914, 0.6902, 0.1233], ["O", 0.9053, 0.9722, 0.3881], ["O", 0.2251, 0.0206, 0.682], ["N", 0.4072, 0.6008, 0.1778], ["Si", 0.4751, 0.9806, 0.3944], ["O", 0.9501, 0.4626, 0.2612], ["Si", 0.6274, 0.4236, 0.4859], ["Si", 0.339, 0.4181, 0.6878], ["Ta", 0.1726, 0.649, 0.9553], ["Si", 0.1248, 0.4262, 0.8047], ["N", 0.1276, 0.9339, 0.4666], ["O", 0.2479, 0.2364, 0.2423], ["O", 0.3876, 0.9534, 0.8114], ["O", 0.3731, 0.3334, 0.3925], ["Si", 0.5342, 0.5872, 0.6526], ["O", 0.5214, 0.7022, 0.9624], ["O", 0.8174, 0.4756, 0.0161], ["Ta", 0.46, 0.5582, 0.0106], ["Ta", 0.9004, 0.7993, 0.0388], ["O", 0.9788, 0.1842, 0.7836]]}, "structure_after_r2scan": {"lattice_angstrom": [[11.964, -0.073, 0.088], [-0.073, 11.891, 0.056], [0.088, 0.056, 11.547]], "sites_fractional": [["Si", 0.6633, 0.851, 0.2858], ["O", 0.6784, 0.1239, 0.9194], ["O", 0.7472, 0.125, 0.1153], ["Si", 0.2409, 0.2852, 0.3674], ["O", 0.9754, 0.8794, 0.1576], ["O", 0.0485, 0.1471, 0.0011], ["O", 0.0457, 0.2815, 0.1847], ["O", 0.8611, 0.2551, 0.9606], ["O", 0.8483, 0.9449, 0.971], ["O", 0.4456, 0.1958, 0.8295], ["O", 0.7547, 0.816, 0.3799], ["O", 0.6019, 0.5027, 0.9164], ["O", 0.9027, 0.8214, 0.5546], ["O", 0.4747, 0.1084, 0.0248], ["Ta", 0.1513, 0.1653, 0.1281], ["Si", 0.3932, 0.7511, 0.5049], ["O", 0.5597, 0.3032, 0.5033], ["O", 0.0748, 0.4018, 0.6811], ["Si", 0.8679, 0.3408, 0.4924], ["Ta", 0.6394, 0.7682, 0.8681], ["O", 0.586, 0.7393, 0.2767], ["Si", 0.7399, 0.2134, 0.0065], ["Ta", 0.5502, 0.586, 0.2561], ["O", 0.6218, 0.5002, 0.6005], ["O", 0.3803, 0.0134, 0.2988], ["O", 0.057, 0.3513, 0.9044], ["O", 0.0609, 0.5404, 0.0454], ["Ta", 0.9275, 0.5294, 0.1166], ["N", 0.3136, 0.5799, 0.9577], ["O", 0.2304, 0.7859, 0.8776], ["O", 0.6654, 0.3209, 0.0333], ["N", 0.5965, 0.9186, 0.9361], ["Si", 0.9112, 0.1569, 0.6722], ["Si", 0.0154, 0.345, 0.3029], ["O", 0.592, 0.9602, 0.3235], ["Ta", 0.153, 0.0664, 0.5515], ["O", 0.7649, 0.735, 0.953], ["N", 0.1317, 0.378, 0.3874], ["O", 0.449, 0.8693, 0.4656], ["Ta", 0.1049, 0.4736, 0.5352], ["Si", 0.825, 0.8956, 0.4661], ["O", 0.3827, 0.3004, 0.6474], ["Si", 0.9873, 0.233, 0.915], ["Ta", 0.7132, 0.9883, 0.0312], ["Ta", 0.0546, 0.7879, 0.5284], ["Ta", 0.405, 0.2419, 0.9784], ["O", 0.586, 0.677, 0.7392], ["Si", 0.7171, 0.9801, 0.681], ["N", 0.2467, 0.1793, 0.4725], ["O", 0.7511, 0.391, 0.4522], ["Ta", 0.4168, 0.2336, 0.5062], ["Ta", 0.2596, 0.8663, 0.742], ["Si", 0.307, 0.9534, 0.1997], ["O", 0.4315, 0.5138, 0.7127], ["Ta", 0.3042, 0.7211, 0.2251], ["O", 0.0885, 0.0676, 0.2491], ["O", 0.5985, 0.0386, 0.7168], ["O", 0.2066, 0.8741, 0.2572], ["O", 0.3188, 0.7081, 0.3952], ["O", 0.8523, 0.2616, 0.6069], ["O", 0.0066, 0.1127, 0.582], ["O", 0.4772, 0.087, 0.4806], ["O", 0.3826, 0.8446, 0.156], ["O", 0.1177, 0.5596, 0.8316], ["N", 0.6237, 0.5262, 0.1336], ["O", 0.3293, 0.7788, 0.6278], ["O", 0.4414, 0.3881, 0.0242], ["O", 0.7192, 0.8833, 0.1604], ["O", 0.9484, 0.4489, 0.5131], ["Ta", 0.0433, 0.9216, 0.2991], ["O", 0.2544, 0.2312, 0.0051], ["O", 0.5677, 0.489, 0.383], ["O", 0.256, 0.0368, 0.1074], ["O", 0.7334, 0.9634, 0.5415], ["O", 0.7174, 0.8607, 0.7478], ["O", 0.9259, 0.2745, 0.3849], ["O", 0.881, 0.6732, 0.1462], ["O", 0.2578, 0.3937, 0.7997], ["O", 0.0981, 0.6305, 0.5374], ["O", 0.8211, 0.0628, 0.7121], ["O", 0.4829, 0.6568, 0.5387], ["O", 0.0174, 0.7517, 0.9545], ["O", 0.035, 0.7681, 0.3656], ["O", 0.2606, 0.4684, 0.5795], ["O", 0.1173, 0.8252, 0.679], ["Si", 0.6796, 0.4572, 0.0178], ["Ta", 0.5111, 0.0435, 0.8572], ["O", 0.1895, 0.6858, 0.1293], ["O", 0.9093, 0.9681, 0.3827], ["O", 0.2251, 0.0198, 0.6851], ["N", 0.4074, 0.6005, 0.1795], ["Si", 0.4753, 0.9827, 0.392], ["O", 0.9481, 0.4583, 0.2601], ["Si", 0.6259, 0.4212, 0.4874], ["Si", 0.3348, 0.4223, 0.6859], ["Ta", 0.1748, 0.6474, 0.9579], ["Si", 0.1249, 0.4259, 0.8089], ["N", 0.1254, 0.9331, 0.4691], ["O", 0.2498, 0.24, 0.237], ["O", 0.392, 0.9519, 0.8102], ["O", 0.3683, 0.3361, 0.3921], ["Si", 0.532, 0.589, 0.6518], ["O", 0.5204, 0.7009, 0.9627], ["O", 0.8154, 0.4791, 0.0149], ["Ta", 0.4611, 0.5569, 0.0107], ["Ta", 0.902, 0.8, 0.0371], ["O", 0.9812, 0.1868, 0.7851]]}, "run_times": ["r²SCAN and HSE06 on the channel's crystal in our DFT code (8 atoms): 8 s on 16 vCPUs (Intel Xeon).", "melt, quench and vibrations of the glass with PET-MAD, 6 runs (107 atoms): 2,102 to 2,209 s each on 4 vCPUs (AMD EPYC).", "r²SCAN relaxation of the glass in our DFT code, 6 runs (107 atoms): 176 to 230 s each on 16 vCPUs (AMD EPYC, Intel Xeon).", "levels of the glass in our DFT code, once with HSE06 and twice with dielectric-dependent PBE0, 6 runs (107 atoms): 232 to 495 s each on 16 vCPUs (AMD EPYC, Intel Xeon).", "melt and quench of the insulator on the channel with PET-MAD, 10 runs (280 atoms): 1,139 to 3,876 s each on 16 vCPUs (AMD EPYC).", "r²SCAN relaxation of the stack in our DFT code, 10 runs (376 atoms): 168 to 391 s each on 16 vCPUs (AMD EPYC)."]}